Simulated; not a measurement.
{"formula": "Mo5Rh6Pd", "space_group": "Immm", "property": "electric field gradients and quadrupole couplings", "method": {"name": "r²SCAN", "program": "our DFT code", "known_error": "In our tests on 74 crystals, 83 quadrupole couplings of various elements lay typically 10% from the measured ones, and within 25% four times in five, though small ones can be far off."}, "notes": ["The gradients are for atoms at rest. Vzz is the tensor's principal value of largest size. A coupling is the size of eQVzz/h, for the isotope's tabulated quadrupole moment Q (Stone, IAEA, INDC(NDS)-0833, 2021). A site's number counts its element's sites in the structure's order.", "The gradient at Pd is what is left of large parts that cancel. In our repeats of gradients over 0.3 × 10²¹ V/m² that passed our other checks, our DFT code's and VASP's sizes differed by over a quarter at 3 of 36 sites of Pd and 12 of 55 of Pt."], "caution": "Some of these results are doubtful; see the notes after them.", "values": {"sites": {"Mo1": {"Vzz_1e21_V_per_m2": -1.78, "asymmetry": 0.04, "Vzz_axis": "along a", "isotope": "95Mo", "quadrupole_coupling_size_MHz": 0.945, "highest_NQR_line_MHz": 0.283}, "Mo2": {"Vzz_1e21_V_per_m2": 2.5, "asymmetry": 0.28, "Vzz_axis": "along b", "isotope": "95Mo", "quadrupole_coupling_size_MHz": 1.33, "highest_NQR_line_MHz": 0.394}, "Mo3": {"Vzz_1e21_V_per_m2": 0.47, "asymmetry": 0.11, "Vzz_axis": "along a", "isotope": "95Mo", "quadrupole_coupling_size_MHz": 0.249, "highest_NQR_line_MHz": 0.074}, "Rh1": {"Vzz_1e21_V_per_m2": 1.69, "asymmetry": 0.91}, "Rh2": {"Vzz_1e21_V_per_m2": 2.26, "asymmetry": 0.52}, "Pd": {"Vzz_1e21_V_per_m2": 2.84, "asymmetry": 0.25, "isotope": "105Pd", "quadrupole_coupling_size_MHz": 45.4, "highest_NQR_line_MHz": 13.4}}}, "structure": {"cell": {"a": 3.872, "b": 7.737, "c": 11.576}, "sites": [["Mo", "2a", 0, 0, 0], ["Mo", "4i", 0, 0, 0.3287], ["Mo", "4j", 0.5, 0, 0.1655], ["Rh", "4h", 0, 0.2539, 0.5], ["Rh", "8l", 0, 0.2491, 0.1679], ["Pd", "2d", 0.5, 0, 0.5]], "relaxed_in": "r²SCAN", "starting_structure": "a calculated one from the Alexandria database"}, "ground_state": {"method": "r²SCAN", "program": "our DFT code", "energy_above_hull_meV_per_atom": 48, "magnetic_order": "none"}, "notes_on_the_results": {"notes": ["At Mo1, a coarser mesh of k-points changes the gradient by 8%.", "At Mo2, a coarser mesh of k-points changes the gradient by 5%.", "At Mo3, a coarser mesh of k-points changes the gradient by 21%.", "By Löwdin's projections, Mo1's d orbitals hold 5.21 electrons, and dxy + dx²−y² − (dxz + dyz)/2 − dz² is −0.08, with z along the axis of Vzz; Mo2's d orbitals hold 5.17 electrons, and dxy + dx²−y² − (dxz + dyz)/2 − dz² is +0.10, with z along the axis of Vzz; Mo3's d orbitals hold 5.20 electrons, and dxy + dx²−y² − (dxz + dyz)/2 − dz² is −0.07, with z along the axis of Vzz. These counts move charge from anions to cations, so they compare only between sites with like neighbours, and to about 0.03 electron. A positive imbalance makes Vzz more positive, but uneven p orbitals, which aren't counted, often outweigh it.", "At Rh1, Rh2 and Pd, a coarser mesh of k-points may change the gradient by up to a quarter, or by 0.04 × 10²¹ V/m² where it is small.", "Where the asymmetry is near 1, Vzz's sign and axis say little."]}, "run_times": {"this_property": ["Our DFT code, r²SCAN single point with electric field gradients, 2 runs (12 atoms): 14 s (1,080 k-points) and 16 s (540 k-points) on 16 vCPUs.", "Our DFT code, r²SCAN single point (12 atoms, 540 k-points): 25 s on 16 vCPUs (Intel Xeon).", "Together these used 15 vCPU-minutes."]}}